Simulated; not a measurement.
{"series": "Ti adatoms on Si(100), with different endings", "what_changes": "the surface's ending", "about": "These values are gathered from the members' own records, and the series may have further members that aren't given here. A pair of members is compared in the methods that have both. The methods disagree on it if two put it in opposite orders, each by more than any stated margin, and it's otherwise too close to tell if one is within that margin. Signs are counted likewise. A percentage is null where the mean size is within the margin. Agreement between methods doesn't show that they're right.", "quantities": [{"quantity": "adsorption energy, in eV", "methods_and_checks": ["Plane-wave PAW in the DFT code. Sites and paths were searched on a learned potential that was corrected to each member's first method, and were converged in every semilocal one, while any hybrid's values are single points. An adsorption energy is from the clean slab and the free atom, and is negative where the atom binds. Against 26 measured adsorption energies of metal atoms, nearly all on metals, r²SCAN+rVV10's median error is 26% (0.53 eV; always guessing the measured median gives 15%), and it binds too strongly in 21. That misses our mark of 10%."], "members": [{"member": "Si(100)-(2×1), with one Cl on each dimer atom", "note": "Its own record lists a doubt, and the adatom is only metastable on the surface. A rearranged structure has an adsorption energy of -5.01 eV in r²SCAN+rVV10.", "r²SCAN+rVV10": -3.421, "rev-vdW-DF2": -3.63, "PBEsol": -4.362, "HSE06+D3(BJ)": -3.352}, {"member": "Si(100)-(2×1), with one H on each dimer atom", "note": "Its own record lists a doubt, and the adatom is only metastable on the surface. A rearranged structure has an adsorption energy of -3.18 eV in r²SCAN+rVV10. The search's lowest site opens no bond of the surface's caps. A separate start, with the atom inside one of the surface's bonds to H, ended with one Si–H bond open, 0.65 eV higher in r²SCAN+rVV10. That is only a local minimum, and the search itself converged a lower one with such a bond open, 0.00 eV above its lowest site.", "r²SCAN+rVV10": -2.95, "rev-vdW-DF2": -3.321, "PBEsol": -4.094, "HSE06+D3(BJ)": -2.925}, {"member": "Si(100)-(2×1), with one OH and one H on each dimer, and every OH on the same side of the row", "note": "Its own record lists a doubt, and the adatom is only metastable on the surface. A rearranged structure has an adsorption energy of -5.69 eV in r²SCAN+rVV10. Its lowest site has opened a bond of the surface's caps.", "r²SCAN+rVV10": -4.147, "rev-vdW-DF2": -4.525, "PBEsol": -4.955, "HSE06+D3(BJ)": -4.004}, {"member": "bare Si(100), with buckled dimers (p(2×2))", "note": "Its own record lists a doubt.", "r²SCAN+rVV10": -5.088, "rev-vdW-DF2": -5.411, "PBEsol": -5.981, "HSE06+D3(BJ)": -4.525}], "agreement": {"margin": 0.02, "all methods": {"on_each_member's_sign": {"agree": 4, "disagree": 0}, "on_each_pair's_order": {"agree": 6, "disagree": 0}}, "rev-vdW-DF2 against r²SCAN+rVV10": {"on_each_member's_sign": {"agree": 4, "disagree": 0}, "on_each_pair's_order": {"agree": 6, "disagree": 0}, "mean_difference": -0.32, "mean_absolute_difference_as_percent_of_the_mean_size": 8.2, "mean_absolute_difference_in_changes_between_members_as_percent_of_their_mean_size": 7.8}, "PBEsol against r²SCAN+rVV10": {"on_each_member's_sign": {"agree": 4, "disagree": 0}, "on_each_pair's_order": {"agree": 6, "disagree": 0}, "mean_difference": -0.947, "mean_absolute_difference_as_percent_of_the_mean_size": 24.3, "mean_absolute_difference_in_changes_between_members_as_percent_of_their_mean_size": 14.8}, "HSE06+D3(BJ) against r²SCAN+rVV10": {"on_each_member's_sign": {"agree": 4, "disagree": 0}, "on_each_pair's_order": {"agree": 6, "disagree": 0}, "mean_difference": 0.2, "mean_absolute_difference_as_percent_of_the_mean_size": 5.1, "mean_absolute_difference_in_changes_between_members_as_percent_of_their_mean_size": 23.6}}}]}